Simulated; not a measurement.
{"series": "recombinative desorption, as the site changes (reaction: H* + H* → H₂(g); crystal: Si; face: (001)-2×1; cover of the other sites: none)", "what_changes": "the site", "about": "These values are gathered from the members' own records, and the series may have further members that aren't given here. A pair of members is compared in the methods that have both. The methods disagree on it if two put it in opposite orders, each by more than any stated margin, and it's otherwise too close to tell if one is within that margin. Signs are counted likewise. A percentage is null where the mean size is within the margin. Agreement between methods doesn't show that they're right.", "quantities": [{"quantity": "the barrier from the lowest earlier minimum on the surface to the saddle, in eV", "methods_and_checks": ["Plane-wave PAW DFT on slabs in the DFT code, with no zero-point terms. A learned potential proposed the structures, r²SCAN+rVV10 converged them, and any other method is a single point on those. This sort of step missed our check against measurements. Against 6 measured barriers to the desorption of H₂ from Si, Ge and diamond, and of HCl and HBr from Ge, with zero-point terms added and the lowest of our mechanisms for each, r²SCAN+rVV10 was off by 0.33 eV on average (15% of their mean size), and too high in 4. On the same structures the error was 0.34 eV (15%) in HSE06-D3(BJ), 0.43 eV (19%) in rev-vdW-DF2, 0.49 eV (21%) in RPBE. Of 8 differences over 0.3 eV between those cases, r²SCAN+rVV10 had the right sign in 8, and was off by 0.63 eV (39%) on average. Most of the references rest on desorption peaks with an assumed prefactor, and are uncertain by about 15%. The largest misses, on diamond, are each for one mechanism. RPBE has no dispersion term, so can put a state that dispersion binds, as it does a large adsorbed molecule, far too high. The methods' agreement is therefore also counted without it."], "members": [{"member": "at facing atoms of two dimer rows (Si–H and Si–H)", "note": "Its own record lists a doubt. In one of its states a bare dimer is flat, and the methods disagree on what that costs.", "r²SCAN+rVV10": 2.55, "HSE06-D3(BJ)": 2.54, "rev-vdW-DF2": 2.27, "RPBE": 2.35}, {"member": "at neighbouring atoms of two dimers in one row (Si–H and Si–H)", "note": "Its own record lists a doubt. In one of its states a bare dimer is flat, and the methods disagree on what that costs.", "r²SCAN+rVV10": 2.26, "HSE06-D3(BJ)": 2.23, "rev-vdW-DF2": 2.01, "RPBE": 2.06}, {"member": "at the two atoms of one dimer (Si–H and Si–H)", "r²SCAN+rVV10": 2.47, "HSE06-D3(BJ)": 2.43, "rev-vdW-DF2": 2.32, "RPBE": 2.33}], "agreement": {"margin": 0.03, "all methods but RPBE": {"on_each_member's_sign": {"agree": 3, "disagree": 0}, "on_each_pair's_order": {"agree": 2, "disagree": 1}}, "all methods": {"on_each_member's_sign": {"agree": 3, "disagree": 0}, "on_each_pair's_order": {"agree": 2, "disagree": 1}}, "HSE06-D3(BJ) against r²SCAN+rVV10": {"on_each_member's_sign": {"agree": 3, "disagree": 0}, "on_each_pair's_order": {"agree": 3, "disagree": 0}, "mean_difference": -0.0267, "mean_absolute_difference_as_percent_of_the_mean_size": 1.1, "mean_absolute_difference_in_changes_between_members_as_percent_of_their_mean_size": 10.3}, "rev-vdW-DF2 against r²SCAN+rVV10": {"on_each_member's_sign": {"agree": 3, "disagree": 0}, "on_each_pair's_order": {"agree": 2, "disagree": 1}, "mean_difference": -0.227, "mean_absolute_difference_as_percent_of_the_mean_size": 9.3, "mean_absolute_difference_in_changes_between_members_as_percent_of_their_mean_size": 44.8}, "RPBE against r²SCAN+rVV10": {"on_each_member's_sign": {"agree": 3, "disagree": 0}, "on_each_pair's_order": {"agree": 2, "disagree": 0, "too_close_to_tell": 1}, "mean_difference": -0.18, "mean_absolute_difference_as_percent_of_the_mean_size": 7.4, "mean_absolute_difference_in_changes_between_members_as_percent_of_their_mean_size": 20.7}}}, {"quantity": "the largest rise on the whole way from the reactants to the products, any desorption included, in eV", "methods_and_checks": ["Plane-wave PAW DFT on slabs in the DFT code, with no zero-point terms. A learned potential proposed the structures, r²SCAN+rVV10 converged them, and any other method is a single point on those. This sort of step missed our check against measurements. Against 6 measured barriers to the desorption of H₂ from Si, Ge and diamond, and of HCl and HBr from Ge, with zero-point terms added and the lowest of our mechanisms for each, r²SCAN+rVV10 was off by 0.33 eV on average (15% of their mean size), and too high in 4. On the same structures the error was 0.34 eV (15%) in HSE06-D3(BJ), 0.43 eV (19%) in rev-vdW-DF2, 0.49 eV (21%) in RPBE. Of 8 differences over 0.3 eV between those cases, r²SCAN+rVV10 had the right sign in 8, and was off by 0.63 eV (39%) on average. Most of the references rest on desorption peaks with an assumed prefactor, and are uncertain by about 15%. The largest misses, on diamond, are each for one mechanism. RPBE has no dispersion term, so can put a state that dispersion binds, as it does a large adsorbed molecule, far too high. The methods' agreement is therefore also counted without it."], "members": [{"member": "at facing atoms of two dimer rows (Si–H and Si–H)", "note": "Its own record lists a doubt. In one of its states a bare dimer is flat, and the methods disagree on what that costs.", "r²SCAN+rVV10": 2.55, "HSE06-D3(BJ)": 2.54, "rev-vdW-DF2": 2.27, "RPBE": 2.35}, {"member": "at neighbouring atoms of two dimers in one row (Si–H and Si–H)", "note": "Its own record lists a doubt. In one of its states a bare dimer is flat, and the methods disagree on what that costs.", "r²SCAN+rVV10": 2.26, "HSE06-D3(BJ)": 2.23, "rev-vdW-DF2": 2.01, "RPBE": 2.06}, {"member": "at the two atoms of one dimer (Si–H and Si–H)", "r²SCAN+rVV10": 2.47, "HSE06-D3(BJ)": 2.43, "rev-vdW-DF2": 2.32, "RPBE": 2.33}], "agreement": {"margin": 0.03, "all methods but RPBE": {"on_each_member's_sign": {"agree": 3, "disagree": 0}, "on_each_pair's_order": {"agree": 2, "disagree": 1}}, "all methods": {"on_each_member's_sign": {"agree": 3, "disagree": 0}, "on_each_pair's_order": {"agree": 2, "disagree": 1}}, "HSE06-D3(BJ) against r²SCAN+rVV10": {"on_each_member's_sign": {"agree": 3, "disagree": 0}, "on_each_pair's_order": {"agree": 3, "disagree": 0}, "mean_difference": -0.0267, "mean_absolute_difference_as_percent_of_the_mean_size": 1.1, "mean_absolute_difference_in_changes_between_members_as_percent_of_their_mean_size": 10.3}, "rev-vdW-DF2 against r²SCAN+rVV10": {"on_each_member's_sign": {"agree": 3, "disagree": 0}, "on_each_pair's_order": {"agree": 2, "disagree": 1}, "mean_difference": -0.227, "mean_absolute_difference_as_percent_of_the_mean_size": 9.3, "mean_absolute_difference_in_changes_between_members_as_percent_of_their_mean_size": 44.8}, "RPBE against r²SCAN+rVV10": {"on_each_member's_sign": {"agree": 3, "disagree": 0}, "on_each_pair's_order": {"agree": 2, "disagree": 0, "too_close_to_tell": 1}, "mean_difference": -0.18, "mean_absolute_difference_as_percent_of_the_mean_size": 7.4, "mean_absolute_difference_in_changes_between_members_as_percent_of_their_mean_size": 20.7}}}, {"quantity": "the reaction energy, in eV", "methods_and_checks": ["Plane-wave PAW DFT on slabs in the DFT code, with no zero-point terms. A learned potential proposed the structures, r²SCAN+rVV10 converged them, and any other method is a single point on those. This sort of step missed our check against measurements. Against 6 measured barriers to the desorption of H₂ from Si, Ge and diamond, and of HCl and HBr from Ge, with zero-point terms added and the lowest of our mechanisms for each, r²SCAN+rVV10 was off by 0.33 eV on average (15% of their mean size), and too high in 4. On the same structures the error was 0.34 eV (15%) in HSE06-D3(BJ), 0.43 eV (19%) in rev-vdW-DF2, 0.49 eV (21%) in RPBE. Of 8 differences over 0.3 eV between those cases, r²SCAN+rVV10 had the right sign in 8, and was off by 0.63 eV (39%) on average. Most of the references rest on desorption peaks with an assumed prefactor, and are uncertain by about 15%. The largest misses, on diamond, are each for one mechanism. RPBE has no dispersion term, so can put a state that dispersion binds, as it does a large adsorbed molecule, far too high. The methods' agreement is therefore also counted without it."], "members": [{"member": "at facing atoms of two dimer rows (Si–H and Si–H)", "note": "Its own record lists a doubt. In one of its states a bare dimer is flat, and the methods disagree on what that costs.", "r²SCAN+rVV10": 1.91, "HSE06-D3(BJ)": 1.79, "rev-vdW-DF2": 1.43, "RPBE": 1.29}, {"member": "at neighbouring atoms of two dimers in one row (Si–H and Si–H)", "note": "Its own record lists a doubt. In one of its states a bare dimer is flat, and the methods disagree on what that costs.", "r²SCAN+rVV10": 1.97, "HSE06-D3(BJ)": 1.86, "rev-vdW-DF2": 1.51, "RPBE": 1.38}, {"member": "at the two atoms of one dimer (Si–H and Si–H)", "r²SCAN+rVV10": 2.1, "HSE06-D3(BJ)": 2.04, "rev-vdW-DF2": 1.82, "RPBE": 1.68}], "agreement": {"margin": 0.03, "all methods but RPBE": {"on_each_member's_sign": {"agree": 3, "disagree": 0}, "on_each_pair's_order": {"agree": 3, "disagree": 0}}, "all methods": {"on_each_member's_sign": {"agree": 3, "disagree": 0}, "on_each_pair's_order": {"agree": 3, "disagree": 0}}, "HSE06-D3(BJ) against r²SCAN+rVV10": {"on_each_member's_sign": {"agree": 3, "disagree": 0}, "on_each_pair's_order": {"agree": 3, "disagree": 0}, "mean_difference": -0.0967, "mean_absolute_difference_as_percent_of_the_mean_size": 4.8, "mean_absolute_difference_in_changes_between_members_as_percent_of_their_mean_size": 31.6}, "rev-vdW-DF2 against r²SCAN+rVV10": {"on_each_member's_sign": {"agree": 3, "disagree": 0}, "on_each_pair's_order": {"agree": 3, "disagree": 0}, "mean_difference": -0.407, "mean_absolute_difference_as_percent_of_the_mean_size": 20.4, "mean_absolute_difference_in_changes_between_members_as_percent_of_their_mean_size": 105.3}, "RPBE against r²SCAN+rVV10": {"on_each_member's_sign": {"agree": 3, "disagree": 0}, "on_each_pair's_order": {"agree": 3, "disagree": 0}, "mean_difference": -0.543, "mean_absolute_difference_as_percent_of_the_mean_size": 27.3, "mean_absolute_difference_in_changes_between_members_as_percent_of_their_mean_size": 105.3}}}]}